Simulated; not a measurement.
{"formula": "Ba3Ca3As4P2", "space_group": "P-62m", "property": "electric field gradients and quadrupole couplings", "method": {"name": "r²SCAN+rVV10", "program": "dft", "known_error": "In our tests on 74 crystals, 83 quadrupole couplings of various elements lay typically 10% from the measured ones, and within 25% four times in five, though small ones can be far off."}, "notes": ["The gradients are for atoms at rest. Vzz is the tensor's principal value of largest size. A coupling is the size of eQVzz/h, for the isotope's tabulated quadrupole moment Q (Stone, IAEA, INDC(NDS)-0833, 2021)."], "caution": "The crystal's structure or ground state is in some doubt; see the notes after the results.", "values": {"sites": {"Ba": {"Vzz_1e21_V_per_m2": -5.26, "asymmetry": 0.08, "isotope": "137Ba", "quadrupole_coupling_size_MHz": 30.0, "highest_NQR_line_MHz": 15.0}, "Ca": {"Vzz_1e21_V_per_m2": -1.27, "asymmetry": 0.52, "isotope": "43Ca", "quadrupole_coupling_size_MHz": 1.25, "highest_NQR_line_MHz": 0.261}, "As": {"Vzz_1e21_V_per_m2": 28.2, "asymmetry": 0.0, "Vzz_axis": "along c (towards a neighbouring As)", "isotope": "75As", "quadrupole_coupling_size_MHz": 212, "highest_NQR_line_MHz": 106}, "P": {"Vzz_1e21_V_per_m2": 13.5, "asymmetry": 0.0}}}, "structure": {"cell": {"a": 8.148, "c": 6.315}, "sites": [["Ba", "3f", 0.3578, 0, 0], ["Ca", "3g", 0.6937, 0, 0.5], ["As", "4h", "1/3", "2/3", 0.3065], ["P", "2e", 0, 0, 0.1889]], "relaxed_in": "r²SCAN+rVV10", "starting_structure": "a calculated one from the Open Quantum Materials Database"}, "ground_state": {"method": "r²SCAN+rVV10", "program": "dft", "energy_above_hull_meV_per_atom": 65, "magnetic_order": "none"}, "notes_on_the_results": {"notes": ["By Löwdin's projections, As's p orbital along the axis of Vzz holds 0.96 electrons, and the two across it 1.48 each on average. These counts move charge from anions to cations, so they compare only between sites with like neighbours, and to about 0.03 electron. In our tests such counts followed large changes of a gradient, but not always those of about 10%.", "The remaining notes are on the crystal's structure and ground state.", "At its size, the gap in r²SCAN+rVV10 is typically 20 to 40% too narrow, by our tests, and can be under half the real one."]}, "run_times": {"this_property": ["r²SCAN+rVV10 single point with electric field gradients (12 atoms, 150 k-points): 31 s on 4 vCPUs (AMD EPYC).", "r²SCAN+rVV10 single point (12 atoms, 150 k-points): 43 s on 4 vCPUs (AMD EPYC).", "Together these used 4.9 vCPU-minutes."]}}